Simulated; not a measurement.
{"formula": "BeCdGe2P4", "space_group": "I-4", "property": "point defect", "of": {"defect": "O on P's site"}, "method": {"name": "r²SCAN supercell at one k-point, searched from several starting structures in PBEsol, corrected for its size, and set against HSE06's band edges", "program": "VASP 6.6.1, with our DFT code for the band edges and the permittivity, and pydefect 0.10.1 for the correction"}, "notes": ["Charges from +1 to −1 were calculated, in a supercell of 48 atoms whose images lie 10.1 Å apart. There, at one mean-value k-point, away from Γ, VASP relaxed twelve defect structures with PBEsol, and then, with r²SCAN, the best at each charge that the defect held. A relaxation stops, often at its first step in the second functional, once it is predicted to gain under 4 meV more in the first or 8 meV in the second, and that gain is counted. One that runs out of steps may have up to 50 meV left. The size correction (after Kumagai and Oba) uses a static permittivity of 12.0 to 12.4 by axis.", "O₂ is taken as no richer than at 1000 K and 1 bar, and all else is at 0 K.", "The remaining notes are on the crystal's structure and ground state.", "The gap in r²SCAN is typically 20 to 30% too narrow, by our tests."], "caution": "Some of these results are doubtful; see the notes after them.", "structure": {"cell": {"a": 5.444, "c": 10.735}, "sites": [["Be", "2a", 0, 0, 0], ["Cd", "2c", 0, 0.5, 0.25], ["Ge", "2b", 0, 0, 0.5], ["Ge", "2d", 0, 0.5, 0.75], ["P", "8g", 0.2247, 0.2538, 0.8854]], "relaxed_in": "r²SCAN", "starting_structure": "a calculated one from the Open Quantum Materials Database"}, "values": {"host_band_gap_eV": 1.72, "stable_charges": [1, 0, -1], "transition_levels": [{"charges": "+1/0", "above_valence_band_eV": 0.22, "below_conduction_band_eV": 1.5}, {"charges": "0/-1", "above_valence_band_eV": 0.65, "below_conduction_band_eV": 1.06}], "formation_energy_with_fermi_level_at_valence_band_top_eV": {"+1": 2.92, "0": 3.14, "-1": 3.79}, "formation_energy_with_fermi_level_in_mid_gap_eV": 2.93, "growth_for_these_energies": {"favours_the_defect": "most", "chemical_potentials_from_elements_at_0_K_eV": {"O": -4.67, "P": -0.03}, "in_equilibrium_with": ["the phases into which the crystal would decompose, in its place", "solid BeGeP₂ from the Materials Project", "solid BeO from the Materials Project", "solid GeP from the Materials Project"]}, "unpaired_electrons": {"+1": 0, "0": 1, "-1": 0}, "capture_of_a_carrier": {"charge_before": 0, "captures": "electron", "zero_phonon_line_eV": 1.06, "relaxation_energy_eV": 0.51, "mean_phonon_energy_meV": 27, "huang_rhys_factor": 18.9, "classical_barrier_to_nonradiative_capture_eV": 0.15, "emission_peak_if_radiative_eV": 0.55, "emission_width_at_300_K_eV": 0.4}}, "ground_state": {"method": "r²SCAN", "program": "our DFT code", "energy_above_hull_meV_per_atom": 44, "magnetic_order": "none"}, "notes_on_the_results": {"notes": ["Aligned by the mean electrostatic potential, HSE06's valence-band top lies 0.28 eV below r²SCAN's, and its conduction-band bottom 0.17 eV above r²SCAN's, whose gap is 1.27 eV with the supercell's settings. Unless it is said below, a deep level stays put while those edges move, so its depth changes by that edge's shift.", "At a charge of +1, it has 1 Be at 1.62 Å, 1 Ge at 1.88 Å and 1 Cd at 2.42 Å, where P had 1 Be at 2.22 Å, 2 Ge at 2.32 to 2.36 Å and 1 Cd at 2.50 Å (of which 1 Ge is now 3.09 Å away), and lies 0.5 Å off the site. At a charge of 0, with one unpaired electron and 45% of the atoms' spin on one Ge, it has 1 Be at 1.59 Å, 1 Ge at 1.87 Å and 1 Cd at 2.36 Å, where P had 1 Be at 2.22 Å, 2 Ge at 2.32 to 2.36 Å and 1 Cd at 2.50 Å (of which 1 Ge is now 3.16 Å away), and lies 0.7 Å off the site. At a charge of −1, it has 1 Be at 1.58 Å, 1 Ge at 1.85 Å and 1 Cd at 2.35 Å, where P had 1 Be at 2.22 Å, 2 Ge at 2.32 to 2.36 Å and 1 Cd at 2.50 Å (of which 1 Ge is now 3.09 Å away), and lies 0.9 Å off the site.", "These energies put the crystal 44 meV per atom above its competing phases of other formulas, so it is taken as level with them, which narrows the chemical potentials' range or fixes them.", "At a charge of 0 the defect can capture an electron from the conduction-band bottom, which frees 1.06 eV. The atoms then move, by 3.6 amu^½ Å in mass-weighted distance, and give 0.51 eV to phonons, so the emission peaks at 0.55 eV. Of that relaxation, 0.04 eV is the correction for the cell's size, mostly for the ions' polarisation beyond it. The motion and its forces are only those within the cell. By the forces that set off that motion, the phonons' mean energy is 27 meV, and so the Huang–Rhys factor is 19. That makes the band 0.28 eV wide at half its height in the cold, and 0.40 eV at 300 K. The two states' parabolas cross 0.15 eV up, which is the classical barrier to capture without light. Any error in HSE06's gap passes into these energies. Stiff modes rule the phonons' mean energy, so the Huang–Rhys factor is a lower bound. In our tests in GaN, this method's emission peaks were 0.15 to 0.9 eV too low.", "The level (+1/0) lies inside r²SCAN's own valence band, and would leave the gap if it moved with that edge to HSE06's. Only the nearest neighbours are listed, so longer bonds may be left out."], "on_the_method": {"known_error": "Twenty donors' levels were 0.15 eV from measured ones on average, but the seven deeper than 0.1 eV were 0.4 off and the worst 1.4; formation energies were 0.5 eV off for Schottky and Frenkel pairs, nearly all in halides, and a like calculation of neutral oxygen vacancies was 0.8 eV off."}}, "run_times": {"this_property": ["Our DFT code, r²SCAN single point (8 atoms, 75 k-points): 9 s on 4 vCPUs (Intel Xeon Platinum 8259CL).", "Our DFT code, HSE06 single point with band energies (8 atoms, 5×5×5 k-mesh, bands at 4 k-points): 77 s on 16 vCPUs (Intel Xeon).", "Our DFT code, r²SCAN single point with band energies (8 atoms, 128 k-points, bands at 4 k-points): 9 s on 4 vCPUs (Intel Xeon).", "Our DFT code, r²SCAN DFPT Γ-point phonons, permittivity and Born charges with their ground state (8 atoms, 5×5×5 k-mesh, further k-points of its own for the field's response): 23 s on 16 vCPUs (AMD EPYC).", "pydefect, finite-size charge corrections, 15 runs: 1 to 3 s each on 4 vCPUs (AMD EPYC), summing to 34 s.", "Its runs, timed or not, include those on the perfect crystal, and any on an element, but not those behind its hull of competing phases."]}}